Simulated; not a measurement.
{"formula": "Fe5CoGe6", "space_group": "P2/m", "property": "surface energy and work function", "of": {"face": "(1 0 0)", "termination": "0.5 Ge (out of FeGe3), with half a plane of FeCo at 1.21 Å, FeGe2.5 (out of FeGe3) at 2.47 Å and 2 Fe at 3.72 Å beneath it as cut"}, "method": {"name": "r²SCAN on a slab", "program": "dft", "known_error": "In our r²SCAN tests on four faces of Fe and Ni, work functions were 0.25 to 1.0 eV too low, and Fe's mean surface energy matched measurement; other magnets' are untested."}, "notes": ["The surface stress is rough: in our test on one face of a metal, it went from 0.8 to 1.9 N/m with the mesh and the thickness.", "The moments are sizes, for each element's outermost atoms, however deep those lie. Each is within a sphere whose radius is about 0.4 of its atom's shortest bond, so a change in that bond at the face changes the value by that alone.", "The cut isn't flat, but goes round some atoms.", "The cut breaks 17.4 Fe–Ge (2.47 to 2.54 Å), 5.8 Co–Ge (2.47 Å), 5.8 Fe–Co (2.51 to 2.54 Å), 5.8 Fe–Fe (2.49 to 2.51 Å) and 2.9 Ge–Ge (2.85 Å) bonds per nm², for the two new faces together.", "The slab is bare and stoichiometric. A learned potential (PET-OMat) chose its cut and starting positions, from which r²SCAN relaxed it. A reconstruction may have been missed, and no other thickness was tried.", "The remaining notes are on the crystal's structure and ground state.", "r²SCAN puts the magnetic metals Cr, Fe and Co too low in energy beside many of their compounds, so one that has been made can seem unstable, most of all where that element is among its competing phases.", "r²SCAN can give a metal moments that are too large, or that the real one lacks, and can choose the wrong order."], "caution": "Some of these results are doubtful; see the notes after them.", "values": {"surface_energy_J_per_m2": 1.53, "work_function_eV": 4.6, "tensile_surface_stress_averaged_over_directions_N_per_m": 0.3, "outer_atoms_move_out_from_slab_middle_A": {"Ge": -0.22}, "moment_within_spheres_of_topmost_atoms_μB": {"Fe": 2.47, "Co": 1.12}, "their_moment_within_spheres_in_the_crystal_μB": {"Fe": 2.37, "Co": 0.96}}, "structure": {"cell": {"a": 5.025, "b": 4.044, "c": 8.543, "beta": 90.81}, "sites": [["Fe", "1a", 0, 0, 0], ["Fe", "1c", 0, 0, 0.5], ["Fe", "1d", 0.5, 0, 0], ["Fe", "2m", 0.2358, 0, 0.7513], ["Co", "1g", 0.5, 0, 0.5], ["Ge", "2m", 0.2597, 0, 0.2565], ["Ge", "2n", 0.2494, 0.5, 0.9143], ["Ge", "2n", 0.2529, 0.5, 0.5795]], "relaxed_in": "r²SCAN", "starting_structure": "a calculated one, made by putting other elements into a structure from the Materials Project or the Crystallography Open Database and relaxing it with the learned potential PET-OMat", "slab": {"atoms": 72, "thickness_A": 15.1, "surface_cell": {"a": 8.09, "b": 8.54, "gamma": 90.0}}}, "ground_state": {"method": "r²SCAN", "program": "dft", "energy_above_hull_meV_per_atom": 77, "magnetic_order": "antiferromagnetic"}, "notes_on_the_results": {"notes": ["Those differ slightly, which adds to the error of any difference between the runs, and can by itself fail a check.", "The slab was started in the crystal's magnetic order, and no other was tried, but the spins of some Co atoms near a face turned over.", "Another cut of this face gives 1.49 J/m²."]}, "run_times": {"this_property": ["The learned potential PET-OMat, first guess at the structure, which DFT may not use (24 atoms): 8 s on 4 vCPUs (Intel Xeon).", "The learned potential PET-OMat, screening and relaxations of candidate slabs, 3 runs (at most 96 atoms): from 49 s (1 face) to 2.7 min (14 faces) on 16 vCPUs (Intel Xeon), summing to 4.6 min.", "r²SCAN relaxation in a fixed cell (48 atoms, 40 k-points, spin-polarised, cell with vacuum, 5 steps): 2.4 min on one H100 GPU.", "r²SCAN single point (48 atoms, 77 k-points, spin-polarised, cell with vacuum): 11 s on one H100 GPU.", "r²SCAN single point, 9 runs (spin-polarised): from 71 s (24 atoms, 693 k-points) to 5.8 min (72 atoms, 49 k-points, cell with vacuum) on 16 vCPUs, summing to 30 min.", "r²SCAN relaxation in a fixed cell, 6 runs (spin-polarised, cell with vacuum): from 2.7 min (48 atoms, 40 k-points, 5 steps) to 10 min (72 atoms, 25 k-points, 7 steps) on 16 vCPUs, summing to 40 min.", "Together these used 20 vCPU-hours and 2.5 min of an H100.", "These runs were for 7 cuts of its faces together."]}}